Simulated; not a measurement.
{"formula": "MgAu", "space_group": "Pm-3m", "property": "relaxed structure and formation energy", "method": {"name": "r²SCAN", "program": "dft", "known_error": "On alloys and other crystals with few anions or none in our tests, it missed measured formation enthalpies by 0.05 eV per atom and volumes by 1.5% on average. Its competing phases and elements may have used any of our builds. Put on one zero, their energies agreed within 0.13 meV per atom in nine of ten, but about one magnetic run in fifty ended in another state."}, "notes": ["The values with spin–orbit coupling rest on a further run, with no atom moved. All the others leave it out.", "The hull is built from a list of measured and predicted phases of these elements, in the same method. Most of those were relaxed by a learned potential and then loosely by DFT, which in a few left the potential's cell as it was.", "In our tests the cohesive energies of 22 transition metals missed by 0.4 eV per atom on average, and a compound carries its elements' errors in proportion.", "The states at the Fermi level are averaged over about 0.1 eV.", "The formation energy is relative to hcp Mg and fcc Au."], "caution": "Some of these results are doubtful; see the notes after them.", "values": {"formation_energy_eV_per_atom": -0.61, "energy_above_hull_meV_per_atom": 0, "cohesive_energy_eV_per_atom": 3.18, "band_gap_eV": 0.0, "states_at_fermi_level_per_eV_per_atom": 0.27, "unenhanced_sommerfeld_coefficient_mJ_per_K2_per_mol_of_atoms": 0.63, "density_g_per_cm3": 10.49, "volume_Å3_per_atom": 17.51, "magnetic_order": "none", "formation_energy_with_spin_orbit_eV_per_atom": -0.618, "band_gap_with_spin_orbit_eV": 0.0, "states_at_fermi_level_with_spin_orbit_per_eV_per_atom": 0.27, "dimensions_of_bonding": 3, "is_polar": false, "nearest_neighbours_Å": {"Mg–Au": 2.83}, "neighbours": {"Mg": "8 Au at 2.83 Å and 6 Mg at 3.27 Å", "Au": "8 Mg at 2.83 Å and 6 Au at 3.27 Å"}, "lowest_mixture_of_other_formulas": [{"formula": "Mg6Au5", "space_group": "Immm", "share_of_atoms": 0.611, "formation_energy_eV_per_atom": -0.566, "structure_is_from": "Alexandria"}, {"formula": "Mg3Au4", "space_group": "I4/mmm", "share_of_atoms": 0.389, "formation_energy_eV_per_atom": -0.547, "structure_is_by_analogy": true}], "energy_above_that_mixture_meV_per_atom": -52}, "measured": ["Measured at an unlisted temperature: a = 3.270 Å (Philips Journal of Research 39, 275, 1984; COD 1510230). The relaxed volume is 0.2% larger.", "The measured melting point is 1423 K, by thermal analysis (assessed by the Alloy Phase Diagram Program).", "Measured: volume 17.31 Å³/atom (diffraction).", "Measured: volume 17.48 Å³/atom (diffraction)."], "structure": {"cell": {"a": 3.272}, "sites": [["Mg", "1a", 0, 0, 0], ["Au", "1b", 0.5, 0.5, 0.5]], "relaxed_in": "r²SCAN", "before_relaxation": {"source": "a calculated one from the Open Quantum Materials Database", "space_group": "P4/mmm", "cell": {"a": 3.058, "c": 3.693}, "sites": [["Mg", "1a", 0, 0, 0], ["Au", "1d", 0.5, 0.5, 0.5]]}}, "notes_on_the_results": {"notes": ["DFT reaches this structure both by itself and after a learned potential has taken the relaxation's first steps. No distortion of lower symmetry was looked for, except any that an order of spins or orbitals brings, so the crystal may be unstable against one.", "The crystal's relaxation began in space group P4/mmm with 2 atoms in the primitive cell, and ended within 0.03 Å of the higher symmetry of space group Pm-3m.", "Learned potentials relaxed some other structures of this formula and put them higher, and DFT didn't calculate them, so one may still be lower.", "No lower state came from starting with parallel spins."]}, "run_times": {"relaxation_and_ground_state": ["The learned potential PET-MAD, first guess at the structure, which DFT may not use (2 atoms): 9 s on 4 vCPUs (Intel Xeon).", "r²SCAN single point, 5 runs (2 atoms): from 5 s (1,458 k-points, light settings) to 8 s (1,458 k-points, spin-polarised, light settings) on 4 vCPUs (Intel Xeon), summing to 33 s.", "r²SCAN relaxation, 4 runs (2 atoms): from 7 s (972 k-points, 2 steps) to 26 s (5,600 k-points, 6 steps) on 4 vCPUs (Intel Xeon), summing to 62 s.", "r²SCAN single point with band energies (2 atoms, 1,152 k-points, bands at 484 k-points): 9 s on 4 vCPUs (Intel Xeon).", "r²SCAN single point with density of states (2 atoms, 4,000 k-points): 11 s on 4 vCPUs (Intel Xeon).", "r²SCAN+SOC single point with density of states (2 atoms, 4,000 k-points): 9 s on 16 vCPUs (AMD EPYC).", "Together these used 11 vCPU-minutes."]}}